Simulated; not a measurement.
{"formula": "Gd3Mg3HgIn2", "space_group": "P-62m", "property": "Mössbauer parameters", "of": {"nucleus": "155Gd"}, "method": {"name": "r²SCAN", "program": "dft", "known_error": "In our tests its isomer shifts missed 17 measured ones by 0.02 mm/s on average, of a range of 0.7."}, "notes": ["The parameters are for atoms at rest. Velocities are for the γ ray of 86.5 keV. The coupling is eQVzz, for the ground level's tabulated quadrupole moment Q of +1270 mb (Stone, IAEA, INDC(NDS)-0833, 2021).", "The isomer shift is against a source in SmPd₃, from the density at the nucleus by a straight line that is fitted to the measured shifts of 17 sites. Thirteen of those sites are in closely related silicides, and none is in an oxide. In our tests on three metals, Vzz was 0.4 to 1.6 times the measured one.", "Spin–orbit coupling is left out, which can move the gradients at and beside Gd, Hg and In. In our tests it moved some heavy elements' by next to nothing, and Bi's in Bi₂Se₃ by over half.", "The gradients are those of the magnetic state, whose order, uneven filling of the orbitals or slight distortion can give a site a gradient or an asymmetry that the structure's symmetry forbids.", "Where the asymmetry is near 1, the signs and Vzz's axis say little.", "A range runs over a site's atoms, which the magnetic state makes differ.", "The remaining notes are on the crystal's structure and ground state.", "r²SCAN can choose the wrong magnetic order in a metal."], "caution": "The crystal's structure or ground state is in some doubt; see the notes after the results.", "values": {"sites": {"Gd": {"isomer_shift_mm_per_s": 0.43, "quadrupole_coupling_mm_per_s": {"from": -4.32, "to": -4.12}, "Vzz_1e21_V_per_m2": {"from": -9.83, "to": -9.37}, "asymmetry": {"from": 0.81, "to": 0.89}, "Vzz_axis": "at right angles to c"}}}, "structure": {"cell": {"a": 7.554, "c": 4.639}, "sites": [["Gd", "3f", 0.4186, 0, 0], ["Mg", "3g", 0.7614, 0, 0.5], ["Hg", "1a", 0, 0, 0], ["In", "2d", "1/3", "2/3", 0.5]], "relaxed_in": "r²SCAN", "starting_structure": "a calculated one from the Open Quantum Materials Database"}, "ground_state": {"method": "r²SCAN", "program": "dft", "energy_above_hull_meV_per_atom": 0, "magnetic_order": "antiferromagnetic", "kind_of_order_is_decided_in_this_method": false}, "notes_on_the_results": {"notes": ["No hyperfine field is given, since in our tests at Eu and Gd its contact part was 3 to 8 times the whole measured field.", "The remaining notes are on the crystal's structure and ground state.", "The magnetic order is undecided, since the lowest states are too close to rank with confidence.", "In its magnetic order, a distortion shifts atoms by up to 0.01 Å, which is averaged out in the structure that is given."]}, "run_times": {"this_property": ["r²SCAN single point with electric field gradients, 2 runs (18 atoms, spin-polarised): 86 s (192 k-points) and 93 s (440 k-points) on 16 vCPUs."]}}